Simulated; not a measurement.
{"title": "The residual resistivity of Al (fcc) with O between the sites, 5.8 for each 100 of all its sites", "composition, at.%": {"Al": 94.5, "O": 5.5}, "the perfect crystal": "Al (fcc), Fm-3m (225)", "series": ["The residual resistivity of Al (fcc) with O between the sites", "The residual resistivity of Al (fcc) with defects, about 6 for each 100 of all the crystal's sites", "The residual resistivity of conductors with O between the sites, about 6 for each 100 of all the crystal's sites"], "method": "The Kubo–Greenwood formula, summed by our own script on the levels and velocities of plane-wave PAW DFT in VASP 6.6.1, in r²SCAN, PBEsol and LDA, all on structures that PBEsol relaxed at 520 eV on 2×2×2 k-points. Each method has one self-consistent run on each cell, on 8 other inequivalent k-points, at 400 eV, with a Gaussian smearing of 0.1 eV and the PBE PAW datasets O and Al. The runs have no spin, and no moments were tried. A periodic cell conducts perfectly by itself, so each one's conductivity, as a mean over directions, was summed with an added scattering rate η of 0.1 to 0.5 eV (a Lorentzian's half width), and fitted to 1/(ρ + aη) + cη. The result is the cells' mean ρ, and the extrapolation is our own. The atoms are at rest, so it leaves out phonons, as well as grain boundaries, surfaces, spin–orbit coupling and localisation beyond the cell.", "structures found by": "Three supercells of different shapes each had 208 Al sites. In each, 12 O atoms were put at random, but at least 2.45 Å apart, on images of one place. That place is the lowest that the learned potential PET-MAD found for a lone one, by relaxing it from 3 holes and points between neighbours. Each cell was shaken and relaxed on PET-MAD, and PBEsol then relaxed its atoms and its cell. The disorder is frozen in, and wasn't annealed. We didn't calculate whether the crystal would hold so much, or would hold it in this form, so a real film may instead have other defects, clusters or a second phase.", "our tests": "We compared about 680 of our results with about 3 defects for each 100 sites, in PBEsol, with the dilute limit by another method and program, which they needn't match exactly. In hosts with ample carriers, about 530 defects with no spin gave a median of 0.99 times that limit, with four fifths between 0.78 and 1.22 times, and all between 0.3 and 2.5. Another 70 weak scatterers, whose limit is under 5 µΩ·cm, gave 0.8 to 2.3 times, and 34 that were run with spin 0.2 to 1.9. In semimetals and other hosts with few carriers, 46 gave 0.1 to 3.3 times. That leaves out the cases that we call unresolved and ten whose guests lay in another place, and no larger amount was compared. The functionals share these errors, so their spread is no bound on them.", "lab check": "This method narrowly passed its lab check on crystals. r²SCAN (or PBEsol, for three with moments) was off by a factor of 1.32 on average, where our limit for passing is 1.35, against the measured residual resistivities of 21 crystals with 2 to 26% of vacancies or solutes. It gave 0.6 to 1.3 times the measured value, but 3.5 times for one nitride whose perfect crystal is unstable. It put in the right order all ten pairs that differ only in amount, and whose measured values differ by over 20%. None had interstitials or exchanged atoms, and none was of NiAl, TiN, Ru, Mo, Rh or Ir.", "results": {"r²SCAN": {"the residual resistivity, in µΩ·cm": 17.9, "the same from each cell alone, µΩ·cm": [18.4, 16.1, 19.1], "the same from η of 0.2 to 0.6 eV, µΩ·cm": 18.5, "the same for the perfect crystal, which should give zero, µΩ·cm": 0.0, "states at the Fermi level, per eV and atom": 0.34, "the perfect crystal's states there": 0.41}, "PBEsol": {"the residual resistivity, in µΩ·cm": 16.6, "the same from each cell alone, µΩ·cm": [17.2, 15.2, 17.5], "the same from η of 0.2 to 0.6 eV, µΩ·cm": 17.1, "the same for the perfect crystal, which should give zero, µΩ·cm": 0.1, "states at the Fermi level, per eV and atom": 0.37, "the perfect crystal's states there": 0.43}, "LDA": {"the residual resistivity, in µΩ·cm": 16.2, "the same from each cell alone, µΩ·cm": [16.8, 14.9, 17.1], "the same from η of 0.2 to 0.6 eV, µΩ·cm": 16.7, "the same for the perfect crystal, which should give zero, µΩ·cm": 0.1, "states at the Fermi level, per eV and atom": 0.38, "the perfect crystal's states there": 0.42}}, "the methods' range, as % of their mean": 10, "the resistivity over the number of defects for each 100 of all the sites, µΩ·cm": {"r²SCAN": 3.1, "PBEsol": 2.9, "LDA": 2.8}, "each element's rough share of the states at the Fermi level within the atoms' spheres, in r²SCAN, %": {"Al": 95, "O": 5}, "the relaxed cells, in PBEsol": {"density, g/cm³": 2.78, "the perfect crystal's density, g/cm³": 2.76, "swelling over the perfect crystal with as many sites, % by volume (unsure by 0.5 points or more)": 2.8, "a guest's mean number of host atoms within 1.25 times its distance from the second nearest": {"Al": 4.0}, "the largest principal strain of any cell against the perfect crystal, at equal volumes, % (unsure by up to 2 points)": 0.5, "rms move of the atoms from their sites, Å": 0.08, "shortest and typical distance from an atom of the first element to the nearest of the second, Å": {"O–O": [2.72, 4.61], "O–Al": [1.86, 1.88], "Al–Al": [2.67, 2.79]}}, "the first cell": {"vectors, Å": [[4.059, -10.114, 10.151], [4.063, -8.117, -12.209], [14.156, 6.051, 0.003]], "atoms, Å": [["O", 11.14, -5.09, 0.99], ["O", 11.16, 1.02, 1.02], ["O", 11.09, -9.18, -7.11], ["O", 19.28, -7.11, -5.1], ["O", 11.15, -13.18, 1.0], ["O", 11.14, -3.13, -0.97], ["O", 9.16, -11.1, -7.1], ["O", 5.06, -9.12, 0.98], ["O", 11.12, -7.05, 2.98], ["O", 5.05, -3.04, -1.05], ["O", 17.23, -13.16, -1.03], ["O", 17.19, -3.04, 5.1], ["Al", 18.25, -4.06, -10.17], ["Al", 18.24, -6.1, -8.13], ["Al", 18.13, -8.17, -6.18], ["Al", 16.22, -12.18, -4.09], ["Al", 18.2, -10.13, -4.07], ["Al", 20.35, -8.2, -4.0], ["Al", 16.14, -14.24, -2.14], ["Al", 18.32, -12.08, -2.12], ["Al", 20.29, -10.15, -2.02], ["Al", 12.16, -6.08, -10.19], ["Al", 14.28, -4.11, -10.09], ["Al", 16.22, -2.06, -10.16], ["Al", 6.03, -2.0, 3.82], ["Al", 12.21, -8.03, -8.14], ["Al", 14.22, -6.09, -8.1], ["Al", 16.24, -4.06, -8.08], ["Al", 10.23, -12.25, -6.03], ["Al", 12.23, -10.22, -6.01], ["Al", 14.18, -8.13, -6.08], ["Al", 16.19, -6.09, -6.08], ["Al", 18.22, -4.05, -6.09], ["Al", 10.15, -14.23, -4.07], ["Al", 12.2, -12.2, -4.04], ["Al", 14.21, -10.15, -4.04], ["Al", 16.19, -8.11, -4.07], ["Al", 18.16, -6.02, -4.01], ["Al", 10.15, -16.25, -2.07], ["Al", 12.17, -14.2, -2.05], ["Al", 14.2, -12.16, -2.05], ["Al", 16.22, -10.12, -2.03], ["Al", 18.25, -8.11, -2.03], ["Al", 16.14, -12.08, 0.07], ["Al", 18.23, -10.14, -0.01], ["Al", 20.24, -8.15, -0.01], ["Al", 6.1, -8.12, -10.19], ["Al", 8.11, -6.1, -10.16], ["Al", 10.14, -4.05, -10.17], ["Al", 6.08, -10.09, -8.17], ["Al", 8.08, -8.07, -8.15], ["Al", 10.17, -6.08, -8.12], ["Al", 12.18, -4.06, -8.12], ["Al", 14.18, -2.05, -8.12], ["Al", 16.19, -0.04, -8.14], ["Al", 6.14, -12.04, -6.21], ["Al", 8.02, -10.02, -6.04], ["Al", 10.04, -8.02, -6.04], ["Al", 12.16, -6.09, -6.1], ["Al", 14.19, -4.06, -6.09], ["Al", 16.2, -2.03, -6.11], ["Al", 8.14, -12.18, -4.07], ["Al", 10.14, -10.15, -4.04], ["Al", 12.15, -8.14, -4.07], ["Al", 14.17, -6.09, -4.08], ["Al", 16.19, -4.05, -4.09], ["Al", 8.14, -14.21, -2.05], ["Al", 10.14, -12.2, -2.05], ["Al", 12.18, -10.13, -2.06], ["Al", 14.19, -8.13, -2.05], ["Al", 16.2, -6.1, -2.04], ["Al", 18.19, -4.06, -2.06], ["Al", 8.11, -16.23, -0.01], ["Al", 10.07, -14.29, -0.08], ["Al", 12.23, -12.08, -0.08], ["Al", 14.18, -10.1, 0.0], ["Al", 16.22, -8.14, -0.01], ["Al", 18.22, -6.12, 0.0], ["Al", 14.18, -12.16, 2.05], ["Al", 16.21, -10.14, 2.05], ["Al", 18.22, -8.14, 2.02], ["Al", 4.07, -8.09, -8.14], ["Al", 6.08, -6.09, -8.14], ["Al", 8.19, -4.13, -8.06], ["Al", 6.04, -8.06, -6.11], ["Al", 8.08, -6.07, -6.09], ["Al", 10.16, -4.06, -6.09], ["Al", 12.15, -2.04, -6.1], ["Al", 14.17, -0.02, -6.11], ["Al", 6.06, -10.11, -4.08], ["Al", 8.07, -8.12, -4.05], ["Al", 10.11, -6.11, -4.09], ["Al", 12.15, -4.07, -4.09], ["Al", 14.19, -2.03, -4.1], ["Al", 16.2, 0.0, -4.09], ["Al", 6.1, -12.19, -2.06], ["Al", 8.11, -10.17, -2.07], ["Al", 10.11, -8.17, -2.08], ["Al", 12.15, -6.14, -2.1], ["Al", 14.22, -4.06, -2.09], ["Al", 16.18, -2.03, -2.08], ["Al", 8.1, -12.2, -0.03], ["Al", 10.13, -10.17, -0.04], ["Al", 12.15, -8.14, -0.05], ["Al", 14.25, -6.15, -0.05], ["Al", 16.2, -4.08, -0.02], ["Al", 8.09, -14.17, 2.0], ["Al", 10.04, -12.09, 2.09], ["Al", 12.12, -10.14, 2.02], ["Al", 14.2, -8.17, 2.04], ["Al", 16.18, -6.16, 2.01], ["Al", 18.13, -4.15, 2.09], ["Al", 14.18, -10.16, 4.08], ["Al", 16.21, -8.14, 4.06], ["Al", 18.2, -6.13, 4.08], ["Al", 4.05, -6.06, -6.12], ["Al", 6.06, -4.05, -6.11], ["Al", 8.08, -2.06, -6.07], ["Al", 4.05, -8.07, -4.09], ["Al", 6.06, -6.09, -4.11], ["Al", 8.09, -4.08, -4.1], ["Al", 10.14, -2.06, -4.07], ["Al", 12.16, -0.02, -4.09], ["Al", 14.16, 1.99, -4.07], ["Al", 6.03, -8.12, -2.07], ["Al", 8.06, -6.14, -2.07], ["Al", 10.06, -4.17, -2.13], ["Al", 12.21, -2.02, -2.12], ["Al", 14.19, -0.01, -2.09], ["Al", 6.14, -10.23, -0.1], ["Al", 8.07, -8.15, -0.06], ["Al", 10.04, -6.19, -0.11], ["Al", 12.41, -4.11, -0.02], ["Al", 14.22, -2.05, -0.04], ["Al", 16.16, -0.02, -0.03], ["Al", 6.05, -12.17, 2.02], ["Al", 8.07, -10.12, 2.0], ["Al", 10.04, -8.19, 1.92], ["Al", 12.4, -6.1, 2.0], ["Al", 14.22, -4.07, 2.03], ["Al", 16.17, -2.07, 2.01], ["Al", 8.07, -12.13, 4.05], ["Al", 10.12, -10.12, 4.06], ["Al", 12.18, -8.19, 4.11], ["Al", 14.19, -6.14, 4.09], ["Al", 16.12, -4.16, 4.02], ["Al", 14.18, -8.13, 6.09], ["Al", 16.2, -6.12, 6.11], ["Al", 18.29, -4.14, 6.17], ["Al", 20.24, -8.11, 4.04], ["Al", 4.05, -4.04, -4.11], ["Al", 6.07, -2.03, -4.08], ["Al", 8.11, -0.06, -4.04], ["Al", 4.04, -6.07, -2.08], ["Al", 6.14, -4.14, -2.13], ["Al", 8.1, -2.05, -2.03], ["Al", 10.14, -0.01, -2.03], ["Al", 12.14, 2.0, -2.05], ["Al", 14.15, 4.0, -2.01], ["Al", 3.96, -8.03, -0.1], ["Al", 6.04, -6.1, -0.05], ["Al", 8.08, -4.06, -0.01], ["Al", 10.07, -1.97, 0.07], ["Al", 12.23, -0.09, -0.09], ["Al", 14.17, 2.0, 0.0], ["Al", 6.14, -8.01, 2.07], ["Al", 8.08, -6.05, 2.01], ["Al", 10.09, -3.97, 2.13], ["Al", 12.14, -2.02, 2.05], ["Al", 14.18, -0.04, 2.01], ["Al", 6.07, -10.1, 4.06], ["Al", 8.11, -8.07, 4.05], ["Al", 10.07, -5.99, 4.15], ["Al", 12.13, -4.05, 4.09], ["Al", 14.14, -2.07, 4.04], ["Al", 16.16, -0.02, 4.04], ["Al", 6.07, -12.16, 6.06], ["Al", 8.11, -10.09, 6.06], ["Al", 10.13, -8.11, 6.09], ["Al", 12.14, -6.1, 6.09], ["Al", 14.15, -4.08, 6.08], ["Al", 16.08, -1.99, 6.19], ["Al", 12.12, -8.12, 8.08], ["Al", 14.17, -6.06, 8.09], ["Al", 16.22, -4.07, 8.14], ["Al", 2.01, -4.05, -2.05], ["Al", 3.97, -1.95, -2.14], ["Al", 6.07, 0.0, -2.05], ["Al", 3.95, -4.11, 0.03], ["Al", 6.14, -1.94, 0.05], ["Al", 8.09, 0.03, -0.01], ["Al", 10.06, 2.09, -0.09], ["Al", 12.15, 4.05, 0.01], ["Al", 4.04, -6.07, 1.99], ["Al", 6.05, -4.05, 1.99], ["Al", 8.1, -2.01, 2.04], ["Al", 10.06, -0.04, 2.13], ["Al", 12.24, 2.09, 2.13], ["Al", 4.14, -8.02, 4.0], ["Al", 6.1, -6.03, 4.08], ["Al", 8.12, -4.04, 4.09], ["Al", 10.11, -2.01, 4.14], ["Al", 12.12, -0.01, 4.08], ["Al", 6.09, -8.1, 6.09], ["Al", 8.12, -6.11, 6.13], ["Al", 10.14, -4.07, 6.16], ["Al", 12.12, -2.05, 6.11], ["Al", 6.09, -10.12, 8.13], ["Al", 8.1, -8.11, 8.12], ["Al", 10.12, -6.1, 8.12], ["Al", 2.0, -2.03, -0.02], ["Al", 4.04, 0.01, -0.01], ["Al", 6.04, 2.03, -0.01], ["Al", 1.99, -4.06, 2.02], ["Al", 4.01, -2.03, 1.99], ["Al", 6.07, 0.08, 2.01], ["Al", 4.0, -4.09, 3.99], ["Al", 4.08, -6.06, 6.08], ["Al", 4.08, -8.12, 8.14], ["Al", 0.01, -0.02, 0.02]]}, "run_times": ["relaxations with the learned potential PET-MAD, and not DFT, 5 runs (59 to 220 atoms): 31 to 49 s each on 4 vCPUs (AMD EPYC, Intel Xeon).", "PBEsol relaxation, in VASP, 4 runs (208 to 220 atoms): 620 to 1,583 s each on 32 vCPUs (AMD EPYC).", "r²SCAN single point with optical matrix elements, in VASP, 6 runs (208 to 220 atoms): 812 to 2,608 s each on 32 vCPUs (AMD EPYC).", "PBEsol single point with optical matrix elements, in VASP, 6 runs (208 to 220 atoms): 321 to 1,329 s each on 32 vCPUs (AMD EPYC, Intel Xeon).", "LDA single point with optical matrix elements, in VASP, 6 runs (208 to 220 atoms): 353 to 1,079 s each on 32 vCPUs (AMD EPYC, Intel Xeon)."]}